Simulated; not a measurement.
{"formula": "K2Pb2USe6", "space_group": "C2/m", "property": "Bader charges", "method": {"name": "r²SCAN+rVV10, with Bader's analysis of the density", "program": "our DFT code", "known_error": "In our tests on over 100 crystals, our DFT code's and VASP's mean charges of an element differed by 0.01 e in the median, and by about 0.3 e at most, in perchlorates, where our DFT code's match a calculation with all the electrons."}, "notes": ["A Bader charge is not an oxidation state: in a salt it's usually smaller, and in an alloy it also counts how the atoms share the space.", "Our own script averages the atoms' charges, and gives any maximum of the density on a bond between two like atoms of a non-metal or metalloid to those atoms.", "The values leave out spin–orbit coupling.", "The remaining notes are on the crystal's structure and ground state.", "Without spin–orbit coupling, the gap in r²SCAN+rVV10 of a compound of Pb, Bi or Po can be far wider than the real one, as it is in PbTe and Bi₂Te₃.", "With spin–orbit coupling a gap in r²SCAN+rVV10 is usually too narrow, so it needn't be nearer the real one than the gap without."], "values": {"mean_charges_e": {"K": 0.81, "Pb": 0.96, "U": 1.99, "Se": -0.92}, "mean_basin_volumes_Å3": {"K": 22.3, "Pb": 26.0, "U": 18.9, "Se": 38.4}}, "structure": {"cell": {"a": 7.486, "b": 12.681, "c": 7.935, "beta": 109.35}, "sites": [["K", "4g", 0, 0.1787, 0], ["Pb", "4h", 0, 0.3319, 0.5], ["U", "2c", 0, 0, 0.5], ["Se", "4i", 0.2203, 0, 0.2929], ["Se", "8j", 0.2249, 0.1499, 0.7097]], "relaxed_in": "r²SCAN+rVV10", "starting_structure": "a calculated one from the Alexandria database"}, "ground_state": {"method": "r²SCAN+rVV10", "program": "our DFT code", "energy_above_hull_meV_per_atom": 57, "magnetic_order": "none"}, "notes_on_the_results": {"notes": ["The basins leave out 3% of the cell, where the density is under 0.001 electrons per bohr³."]}, "run_times": {"this_property": ["Our DFT code, r²SCAN+rVV10 single point with Bader charges (11 atoms, 5×5×5 k-mesh): 28 s on 16 vCPUs (Intel Xeon)."]}}